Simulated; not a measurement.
{"reaction": "Ti(NMe2)3(OH) → Ti(NMe2)2(OH) + NMe2", "what": "Loss of NMe2 from tris(dimethylamido)(hydroxo)titanium as a radical, in the gas", "ligands": {"NMe2": "dimethylamido", "OH": "hydroxo"}, "about": "Each species is calculated as one uncharged molecule in vacuum, in its lowest form found, whatever its form in a real solid, liquid or vapour. Molecules are chosen to fill series, and some have never been made.", "series": ["Loss of NMe2 from M(NMe2)3(OH) as a radical, in the gas", "Loss of X from Ti(OH)X3 as a radical, in the gas", "Loss of NMe2 from Ti(NMe2)3Z as a radical, in the gas", "Loss of NMe2 from Ti(NMe2)ₙ(OH)₄₋ₙ as a radical, in the gas"], "method": {"program": "The DFT code, in Gaussian basis sets, with all electrons and scalar relativity (X2C).", "structures": "Shapes, conformers and spins were searched with the learned potential OrbMol-v2. The lowest few of each spin were then relaxed in PBE0-D3(BJ), which also gave the harmonic vibrations. That used x2c-TZVPPall on C and H, and the energies' basis on other atoms.", "energies": "Single points on those structures, each with a search for lower electronic states, in x2c-TZVPPall (quadruple zeta from K on) with added diffuse functions, and with no counterpoise correction. Open shells are unrestricted, and so is a singlet where that lowers it. Each species has the spin that is lowest in ωB97M-V, which is the main method. ωB97M(2) is a double hybrid. Its second-order term can fail badly for a partly filled d shell, above all in the first row.", "CCSD(T)": "On restricted Hartree–Fock orbitals, in x2c-TZVPPall, plus MP2's change on going to x2c-QZVPPall with added diffuse functions. Hf to Hg instead have cc-pwCVTZ-PP and cc-pwCVQZ-PP, with core potentials. The valence is correlated, with any shells just under it, and the rest is frozen. It isn't extrapolated to a complete basis.", "thermal_terms": "An ideal gas at 1 bar, of rigid rotors with PBE0-D3(BJ)'s unscaled harmonic vibrations. The entropy of modes under about 100 cm⁻¹ is damped by Grimme's formula. Only one conformer counts, so entropies and free energies of floppy molecules are rough. All the methods share these terms, and the spin–orbit shift.", "charges_and_bond_orders": "Intrinsic charges and spin populations come from the DFT code's own form of intrinsic atomic orbitals, and bond orders are Wiberg–Mayer indices in similar orbitals.", "spin_orbit_coupling": "Only degenerate radicals' first-order lowering is counted, from their PBE0 orbitals, or for a free atom from the DFT code's built-in PBE atom."}, "check_against_measurements": "This reaction counts as unchecked, as the check had too few cases like it. On 30 measured transition metals' bond enthalpies (nearly all to F, Cl or methyl, and none of them to Zr or Hf), ωB97M-V is off by a mean of 18 kJ/mol (4.8%), and passes the marks that were set beforehand.", "check_of_the_search": "Of 139 random reactions that were searched again, with 2.5 times the effort and other random starts, 0 of 263 species and 2 of 32 saddles came out over 4 kJ/mol lower. The largest fall in a barrier was 41 kJ/mol (13%). The reaction enthalpies moved by a mean of 0.1 kJ/mol (0.04%). That leaves out 1 whose repeat hadn't ended.", "doubts": ["Some of these results are doubtful; see the notes after them."], "products_less_reactants": {"enthalpy_at_298_K_kJ_per_mol": {"ωB97M-V": 306.3, "PBE0-D3(BJ)": 306.7, "r²SCAN-D4": 317.6, "ωB97M(2)": 331.7, "CCSD(T)": 339.8}, "agreement": "The 5 values agree on its sign. They span 34 kJ/mol, or 11% of ωB97M-V's.", "its_parts_kJ_per_mol": {"ωB97M-V electronic energy": 317.0, "spin–orbit shift": 0.0, "PBE0-D3(BJ) zero-point energy": -12.4, "heating to 298 K": 1.7}, "PBE0-D3(BJ)_entropy_at_298_K_J_per_mol_K": 195, "ωB97M-V_Gibbs_energy_at_1_bar_kJ_per_mol": {"298 K": 248, "500 K": 208, "700 K": 168}, "D3(BJ)_dispersion's_part_of_PBE0's_value_kJ_per_mol": 21.3}, "the_broken_bond_in_PBE0-D3(BJ)": {"ligand": "NMe2", "distances_Å": {"Ti–N": 1.894}, "bond_order": 0.97, "relaxed_force_constant_N_per_m": 306, "ligand's_intrinsic_charge_e": -0.31, "ligand's_Bader_charge_e": -0.51, "electronic_energy_to_part_the_unrelaxed_fragments_kJ_per_mol": 352, "their_relaxation_afterwards_kJ_per_mol": {"the rest": -34, "the ligand": -1}}, "ceilings_on_the_rate": {"method": "A rough ceiling, as no path was searched: the equilibrium constant, times the rate at which the two products would rejoin if every collision of hard spheres 5 Å across did so, and at most kT/h. A barrier to rejoining, a change of spin or the need to line up makes the real rate lower, perhaps by powers of ten. It's the forward rate alone, in the high-pressure limit, so a small molecule at a reactor's pressure can be far slower, and a surface far faster. The rates aren't checked against measurements, and an error of 10 kJ/mol changes one 8-fold at 300 °C. The methods share their entropies, whose error can be tenfold too, and isn't in the spread.", "200 °C": {"log10_of_the_rate_per_s": {"ωB97M-V": -13.7, "PBE0-D3(BJ)": -13.8, "r²SCAN-D4": -15.0, "ωB97M(2)": -16.5, "CCSD(T)": -17.4}, "spread_across_methods_in_powers_of_ten": 3.7, "in_ωB97M-V": {"set_by": "the products' parting", "ΔH_kJ_per_mol": 305, "log10_of_the_prefactor_of_exp(−ΔH/RT)_per_s": 19.9}}, "300 °C": {"log10_of_the_rate_per_s": {"ωB97M-V": -7.9, "PBE0-D3(BJ)": -7.9, "r²SCAN-D4": -8.9, "ωB97M(2)": -10.2, "CCSD(T)": -10.9}, "spread_across_methods_in_powers_of_ten": 3.1, "in_ωB97M-V": {"set_by": "the products' parting", "ΔH_kJ_per_mol": 304, "log10_of_the_prefactor_of_exp(−ΔH/RT)_per_s": 19.8}}, "400 °C": {"log10_of_the_rate_per_s": {"ωB97M-V": -3.7, "PBE0-D3(BJ)": -3.8, "r²SCAN-D4": -4.6, "ωB97M(2)": -5.7, "CCSD(T)": -6.3}, "spread_across_methods_in_powers_of_ten": 2.6, "in_ωB97M-V": {"set_by": "the products' parting", "ΔH_kJ_per_mol": 302, "log10_of_the_prefactor_of_exp(−ΔH/RT)_per_s": 19.7}}}, "species": [{"species": "Ti(NMe2)3(OH)", "name": "tris(dimethylamido)(hydroxo)titanium", "formula": "C6H19N3OTi", "spin": "singlet", "starts_relaxed": {"by the learned potential": 32, "by DFT, until clearly higher": 1}, "in_PBE0-D3(BJ)": {"bonds_to_the_centre": [{"ligand": "NMe2", "count": 3, "distances_Å": {"Ti–N": 1.894}, "bond_order": 0.97, "relaxed_force_constant_N_per_m": 306, "ligand's_intrinsic_charge_e": -0.31}, {"ligand": "OH", "count": 1, "distances_Å": {"Ti–O": 1.833}, "bond_order": 0.88, "relaxed_force_constant_N_per_m": 293, "ligand's_intrinsic_charge_e": -0.46}], "angles_degrees": {"N–Ti–N": [106, 107, 108], "N–Ti–O": [111, 112, 113]}, "centre's_charge_e": {"intrinsic": 1.37, "Bader": 2.17}, "dipole_moment_D": 1.07, "highest_filled_level_eV": -5.94, "orbital_gap_eV": 5.53, "zero_point_energy_kJ_per_mol": 675.5, "entropy_at_298_K_J_per_mol_K": 562, "strongest_harmonic_infrared_bands_[cm⁻¹,km/mol]": [[605, 217], [720, 161], [994, 431], [2970, 680], [3005, 254]], "atoms_Å": "Ti 0.000 0.000 0.000; C 1.227 0.940 2.587; N 0.289 1.105 1.511; C -0.498 2.307 1.633; H 0.715 0.861 3.558; H 1.917 1.793 2.658; H 1.817 0.034 2.445; H -1.178 2.415 0.784; H 0.136 3.205 1.663; H -1.105 2.301 2.549; C -2.117 -1.799 -0.706; N -1.464 -1.128 0.391; C -2.096 -1.384 1.656; H -1.632 -1.557 -1.655; H -3.173 -1.505 -0.790; H -2.088 -2.891 -0.584; H -2.076 -2.455 1.905; H -1.585 -0.842 2.452; H -3.151 -1.074 1.651; C 2.739 -0.469 -0.494; N 1.505 -1.131 -0.150; C 1.647 -2.553 -0.013; H 3.141 -0.822 -1.454; H 2.592 0.613 -0.575; H 3.513 -0.634 0.270; H 2.012 -3.016 -0.942; H 0.689 -3.006 0.240; H 2.366 -2.811 0.778; O -0.326 0.987 -1.510; H 0.118 1.145 -2.340"}}, {"species": "Ti(NMe2)2(OH)", "name": "bis(dimethylamido)(hydroxo)titanium", "formula": "C4H13N2OTi", "spin": "doublet", "⟨S²⟩_in_ωB97M-V": 0.753, "starts_relaxed": {"by the learned potential": 32, "by DFT, until clearly higher": 1}, "in_PBE0-D3(BJ)": {"bonds_to_the_centre": [{"ligand": "NMe2", "count": 2, "distances_Å": {"Ti–N": 1.901}, "bond_order": 0.99, "relaxed_force_constant_N_per_m": 304, "ligand's_intrinsic_charge_e": -0.34}, {"ligand": "OH", "count": 1, "distances_Å": {"Ti–O": 1.818}, "bond_order": 0.94, "relaxed_force_constant_N_per_m": 304, "ligand's_intrinsic_charge_e": -0.46}], "angles_degrees": {"N–Ti–N": [122], "N–Ti–O": [115, 123]}, "centre's_charge_e": {"intrinsic": 1.18, "Bader": 1.79}, "centre's_intrinsic_spin_population": 1.1, "dipole_moment_D": 0.88, "highest_filled_level_eV": -4.85, "orbital_gap_eV": 4.11, "zero_point_energy_kJ_per_mol": 460.4, "entropy_at_298_K_J_per_mol_K": 477, "strongest_harmonic_infrared_bands_[cm⁻¹,km/mol]": [[731, 190], [992, 249], [2972, 378], [3010, 176], [3999, 167]], "atoms_Å": "Ti 0.000 0.000 0.000; C 2.203 -1.862 0.519; N 0.784 -1.618 0.619; C 0.082 -2.725 1.212; H 2.654 -2.027 1.508; H 2.710 -1.012 0.057; H 2.415 -2.751 -0.091; H -0.994 -2.543 1.238; H 0.240 -3.650 0.639; H 0.416 -2.917 2.242; C -2.466 1.454 -0.468; N -1.840 0.410 0.307; C -2.746 -0.166 1.265; H -1.763 1.887 -1.185; H -2.832 2.271 0.171; H -3.325 1.074 -1.040; H -3.604 -0.649 0.776; H -3.146 0.598 1.947; H -2.246 -0.917 1.880; O 1.126 1.124 -0.881; H 1.233 1.941 -1.358"}}, {"species": "NMe2", "name": "dimethylaminyl radical", "formula": "C2H6N", "smiles": "C[N]C", "spin": "doublet", "⟨S²⟩_in_ωB97M-V": 0.754}], "notes_on_the_results": {"doubts": ["ωB97M-V's reaction energy is 34 kJ/mol below CCSD(T)'s 351 (both electronic), so the main value is unsure."]}, "run_times": ["search over shapes, conformers and spins, with the learned potential OrbMol-v2, 3 runs (9 to 30 atoms): 11 to 292 s each on 4 vCPUs (AMD EPYC).", "PBE0-D3(BJ) relaxations and vibrations, in the DFT code (30 atoms): 169 s on 16 vCPUs (AMD EPYC).", "single points in four functionals, with PBE0's charges and bond orders, in the DFT code (30 atoms): 147 s on 16 vCPUs (AMD EPYC).", "PBE0-D3(BJ) relaxations and vibrations, in the DFT code (21 atoms): 269 s on 8 vCPUs (AMD EPYC).", "single points in four functionals, with PBE0's charges and bond orders, in the DFT code (21 atoms): 206 s on 8 vCPUs (AMD EPYC).", "PBE0-D3(BJ) relaxations and vibrations, in the DFT code (9 atoms): 16 s on 4 vCPUs (AMD EPYC).", "single points in four functionals, with PBE0's charges and bond orders, in the DFT code (9 atoms): 31 s on 4 vCPUs (AMD EPYC).", "CCSD(T) in a triple-zeta basis, and MP2 in a quadruple-zeta one, in the DFT code, 2 runs (21 to 30 atoms): 52 to 71 s each on one H200.", "CCSD(T) in a triple-zeta basis, and MP2 in a quadruple-zeta one, in the DFT code (9 atoms): 28 s on 8 vCPUs (AMD EPYC).", "PBE0-D3(BJ) single points of the two unrelaxed fragments, in the DFT code (21 atoms): 24 s on 8 vCPUs (AMD EPYC)."]}